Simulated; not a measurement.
{"formula": "Cs4Ag3NpBr12", "space_group": "Im-3m", "property": "Bader charges", "method": {"name": "r²SCAN+U (U = 1 eV on Np), with Bader's analysis of the density", "program": "our DFT code", "known_error": "In our tests on over 100 crystals, our DFT code's and VASP's mean charges of an element differed by 0.01 e in the median, and by about 0.3 e at most, in perchlorates, where our DFT code's match a calculation with all the electrons."}, "notes": ["A Bader charge is not an oxidation state: in a salt it's usually smaller, and in an alloy it also counts how the atoms share the space.", "Our own script averages the atoms' charges, and gives any maximum of the density on a bond between two like atoms of a non-metal or metalloid to those atoms.", "Electrons between the atoms, as in an electride, count as an atom's unless the density has a maximum there.", "The values leave out spin–orbit coupling.", "The remaining notes are on the crystal's structure and ground state.", "The ground state's moments on neptunium are the spins alone, without the orbital moments that spin–orbit coupling brings. The real moments on neptunium, and their order, may be quite different, or they may vanish.", "r²SCAN+U can choose the wrong magnetic order, or give one to a crystal that really has none."], "caution": "The crystal's structure or ground state is in some doubt; see the notes after the results.", "values": {"mean_charges_e": {"Cs": 0.88, "Ag": 0.6, "Np": 2.1, "Br": -0.62}, "mean_basin_volumes_Å3": {"Cs": 40.5, "Ag": 19.1, "Np": 19.1, "Br": 38.1}}, "structure": {"cell": {"a": 11.169}, "sites": [["Cs", "8c", 0.25, 0.25, 0.25], ["Ag", "6b", 0, 0.5, 0.5], ["Np", "2a", 0, 0, 0], ["Br", "12d", 0.25, 0, 0.5], ["Br", "12e", 0.2454, 0, 0]], "relaxed_in": "r²SCAN+U (U = 1 eV on Np)", "starting_structure": "a calculated one from the Alexandria database"}, "ground_state": {"method": "r²SCAN+U", "program": "our DFT code", "energy_above_hull_meV_per_atom": 19, "magnetic_order": "ferromagnetic", "kind_of_order_is_decided_in_this_method": false}, "notes_on_the_results": {"notes": ["The remaining notes are on the crystal's structure and ground state.", "The magnetic order is undecided, since the lowest states are too close to rank with confidence.", "The crystal comes out as a metal with its U, which suits insulators: a U favours moments, and an order of charges or orbitals that would open a gap can be missed."]}, "run_times": {"this_property": ["Our DFT code, r²SCAN+U single point with Bader charges (20 atoms, 6×6×6 k-mesh, spin-polarised): 73 s on 16 vCPUs (Intel Xeon)."]}}